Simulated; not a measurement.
{"formula": "NiCu", "space_group": "P4/mmm", "property": "Raman spectrum", "method": {"name": "harmonic modes at Γ, from force constants by displacements in r²SCAN", "program": "The DFT code, with our own scripts for the modes and their symmetries", "known_error": "In our tests on 8 metals, half of 23 measured Raman lines were met within 2.1%, but three were 13 to 15% off."}, "notes": ["Scattering by magnons is left out.", "The k-points can move a metal's low modes far: in our tests a denser mesh raised one by half in one metal, and made a large imaginary one real in another."], "caution": "The crystal's structure or ground state is in some doubt; see the notes after the results.", "values": {"lines_allowed_by_symmetry": 0, "strongest_line_cm-1": null, "strongest_line_percent_of_area": null, "strongest_line_efficiency_1e-9_per_cm_per_sr": 0, "total_efficiency_1e-9_per_cm_per_sr": 0, "lines": [], "optical_modes_by_where_symmetry_allows_them": {"infrared": "A2u + Eu"}}, "structure": {"cell": {"a": 2.484, "c": 3.531}, "sites": [["Ni", "1a", 0, 0, 0], ["Cu", "1d", 0.5, 0.5, 0.5]], "relaxed_in": "r²SCAN", "starting_structure": "an ordered model of a disordered alloy, made by putting other elements into a structure from the Materials Project or the Crystallography Open Database and relaxing it with the learned potential PET-OMat"}, "ground_state": {"method": "r²SCAN", "program": "dft", "energy_above_hull_meV_per_atom": 80, "magnetic_order": "ferromagnetic"}, "notes_on_the_results": {"notes": ["There is no first-order Raman line. Weaker scattering by pairs of phonons isn't calculated.", "A separate calculation of its harmonic spectrum, by frozen waves, found no imaginary mode at its own wavevectors.", "The remaining notes are on the crystal's structure and ground state.", "Another structure of this formula, one from the Materials Project in space group R-3m, lies 41 meV per atom below the crystal.", "DFT often gives a metal weak moments that the real one lacks, so this one's may not be real."]}, "run_times": {"this_property": ["r²SCAN finite-difference Γ-point phonons with their ground state (2 atoms, 8,788 k-points, spin-polarised): 60 s on 16 vCPUs (AMD EPYC)."]}}